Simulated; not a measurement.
{"material": "amorphous SiO₂/largely crystalline HfO₂ with an oxide layer of 50% Be and 50% C, at 3.6×10¹⁴ cations/cm²", "family": "thinner and thicker dipole layers between amorphous silica and largely crystalline hafnia", "design": {"dopant": "Be", "codopant": "C", "share": 50, "cations": 4}, "added_cations_1e14_per_cm2": {"Be": 1.81, "C": 1.81}, "method": "Learned potentials made this structure. NEP89 quenched the two films, and PET-MAD relaxed them, and then, with every mass set to 25 u, melted the middle of the stack at 5000 K, held it at 3200 K for 4.5 ps, cooled it to 1400 K in 9 ps and then to 100 K, and relaxed it. r²SCAN at 500 eV (PAW, Γ point, dipole correction) then relaxed it for up to 12 steps, towards 0.12 eV/Å. Atoms tagged 0 stayed where the potentials put them, and those tagged 2 moved as one body. The undoped stacks' and crystalline oxides' values were calculated beforehand in the DFT code, with the same PAW files. A threshold shift is the vacuum step of a blank, which is the same stack with a layer of HfO₂, less this stack's. In trials with C alone, at eight cations a cell, no chain of bonds joined the silica to the hafnia in 12 of 16 cells. The shift of such a cell is that of two separate faces with the oxide between them, and not of a bonded gate stack. About half of the carbon was free CO₂. The blank's layer has as many cations as this one. What HSE06 adds to the blank is taken from a blank with eight. No cell was tested for whether bonds still join the silica to the hafnia.", "check_against_measurements": "At this dose the method failed its check. With La, Al and Y, mean shifts from the blank were 0.165 V off, where predicting no shift gives 0.166, though the three came out in the measured order. From the stack with no layer, which wasn't the check's zero, they were 0.05 V off. The measured values were interpolated or scaled from other doses, and the other elements and quantities are unchecked at this one. No measured shift was compared for Be. No measured shift was compared for C.", "limits": "There is no silicon channel, gate metal or fixed charge, and the layer was put at the interface by hand. The potentials have no explicit long-range electrostatics. PET-MAD's energies favour large dipoles more than r²SCAN's do, so it probably exaggerates differences between layers. The slab's free faces can set its gap. The melt's height is fixed by an assumed volume for each oxide, which the added thickness mostly repeats.", "note": "This is one small glass. Its step scatters from glass to glass by 0.6 to 1.2 V, depending on the layer, so only the mean of many is a prediction. A state's shares are as the DFT code divides it among the atoms, and another division would give other shares.", "zero_of_the_shifts": "The blank only adds HfO₂ to HfO₂, which should shift nothing, yet its vacuum step lies 0.21 ± 0.05 V from that of the stack with no layer, for an unknown cause. So the zero of these shifts is unsure by about that much, and those from the blank were mostly more negative than the measured ones. This layer's mean shift is negative from the blank and positive from the stack with no layer, so the calculation doesn't show which way it moves a threshold.", "threshold_shift_of_all_cells_V": {"mean": -0.078, "standard_error": 0.097, "cells": 120, "mean_from_the_stack_with_no_layer": 0.145}, "r2SCAN": {"vacuum_step_hafnia_less_silica_eV": -0.075, "slab_gap_eV": 2.609, "highest_filled_state_shares": {"O": 0.93, "Si": 0.0, "Hf": 0.05, "C": 0.0, "Be": 0.02}, "lowest_empty_state_shares": {"O": 0.51, "Si": 0.49, "Hf": 0.0, "C": 0.0, "Be": 0.0}, "threshold_shift_V": -0.588, "largest_force_left_eV_per_angstrom": 0.109, "dopants": {"Be": {"effective_coordination_number": 2.76, "oxygen_bond_angstrom": 1.567, "share_of_its_oxygens_on_Si": 0.67, "share_of_its_oxygens_on_Hf": 0.5}, "C": {"effective_coordination_number": 2.0, "oxygen_bond_angstrom": 1.159, "share_of_its_oxygens_on_Si": 0.0, "share_of_its_oxygens_on_Hf": 0.25}}, "Si_O_Si_bridges": 44, "oxygens_on_one_Si": 7, "O_O_bonds": 0}, "structure_from_the_learned_potentials": {"cell_angstrom": [10.5, 10.5, 28.0], "elements": "O Si Si O Si Si O O O O O O O O Si Si O Si O O Si O Si O O O O O O O O O Si Si Si Si O Si O O O O O O O O O Si Si Si O O Si O Si Si Si O O Si O Si O O O O O O O O Si O O O O Hf O Hf Hf O O Hf O O Hf O O O O O O O O O Hf O O O O Hf Hf O Hf Hf Hf O O Hf O Hf O O Hf Hf Hf O Hf O Hf Hf O Hf O O O O O O O O O O O O Hf O O Hf O O Hf Hf O O C O O O O Be Be C O O", "tags": "0011110101001001111010101000011110000011100111111000010001011110000010012121122121112112222211121212122112222122222112121111111221211112222112121111111111", "positions_angstrom": [[3.792, 8.636, 7.869], [7.759, 6.128, 6.136], [9.173, 1.182, 9.459], [5.729, 9.098, 12.447], [0.044, 8.727, 9.167], [2.291, 9.292, 11.237], [2.529, 9.743, 5.94], [4.112, 4.934, 10.034], [0.84, 8.974, 7.743], [9.595, 7.412, 9.175], [9.82, 1.981, 8.272], [0.315, 0.647, 6.252], [1.142, 8.588, 10.313], [5.934, 2.507, 5.846], [5.158, 8.145, 8.61], [6.153, 0.151, 12.159], [8.646, 2.201, 10.561], [3.166, 1.173, 9.352], [4.979, 1.089, 12.805], [5.305, 6.587, 8.228], [1.19, 0.284, 13.79], [7.894, 6.068, 7.747], [5.764, 4.825, 12.779], [7.062, 10.428, 5.8], [6.402, 3.029, 9.778], [6.581, 5.103, 5.688], [7.075, 1.338, 7.998], [5.059, 8.904, 5.563], [7.426, 7.683, 5.727], [5.253, 8.168, 10.191], [1.442, 10.004, 12.38], [2.752, 9.582, 16.898], [7.684, 3.656, 10.535], [0.003, 4.905, 6.275], [1.467, 10.311, 7.025], [2.9, 5.617, 6.069], [6.392, 8.9, 7.868], [5.436, 4.038, 6.153], [6.404, 4.896, 14.265], [5.293, 6.358, 12.293], [3.038, 2.463, 10.286], [0.161, 3.307, 6.122], [8.515, 2.015, 5.949], [7.036, 4.27, 11.864], [2.449, 1.456, 13.695], [6.259, 0.503, 10.518], [4.446, 3.661, 12.518], [8.536, 0.834, 14.05], [6.038, 1.531, 9.277], [7.073, 1.446, 6.379], [10.377, 5.223, 7.874], [4.625, 1.343, 8.577], [3.629, 8.592, 6.233], [8.627, 4.797, 9.857], [6.535, 8.962, 6.229], [9.963, 1.967, 6.652], [4.356, 5.309, 8.493], [4.418, 2.584, 15.03], [9.2, 5.596, 5.554], [3.979, 2.124, 13.585], [3.119, 10.338, 10.304], [4.911, 7.868, 11.75], [9.581, 10.148, 9.544], [1.372, 5.433, 5.601], [4.016, 4.548, 5.482], [2.956, 5.472, 7.694], [5.168, 4.098, 7.768], [2.117, 0.875, 8.098], [8.165, 10.256, 15.187], [3.246, 7.139, 5.661], [9.157, 5.873, 8.727], [7.645, 0.417, 12.706], [4.322, 7.586, 22.518], [9.623, 5.791, 13.258], [0.824, 10.4, 22.473], [6.219, 0.436, 18.28], [4.301, 9.389, 18.94], [0.824, 3.78, 20.983], [4.324, 9.032, 20.996], [0.664, 3.985, 18.874], [6.076, 5.195, 20.502], [2.347, 5.476, 18.199], [0.523, 6.428, 17.751], [7.669, 9.284, 18.836], [4.323, 3.779, 20.985], [9.533, 8.651, 16.877], [0.621, 1.024, 18.208], [6.076, 10.445, 20.512], [0.823, 5.145, 22.458], [7.821, 10.399, 22.472], [7.826, 5.146, 22.458], [2.574, 5.194, 20.502], [8.366, 1.066, 18.241], [8.006, 2.312, 14.443], [2.528, 0.214, 18.477], [7.821, 2.342, 22.514], [0.862, 5.645, 10.575], [7.821, 7.586, 22.517], [0.343, 6.932, 14.854], [6.072, 6.442, 22.088], [5.936, 5.686, 18.412], [4.321, 2.34, 22.516], [0.824, 9.033, 20.998], [7.546, 8.621, 16.158], [7.496, 3.424, 15.973], [2.574, 2.665, 20.701], [9.574, 7.919, 20.706], [7.823, 9.033, 20.997], [9.572, 10.445, 20.516], [4.321, 8.191, 17.323], [6.072, 7.918, 20.705], [2.573, 10.446, 20.514], [9.572, 6.44, 22.088], [9.572, 1.198, 22.097], [2.573, 6.441, 22.088], [5.842, 9.721, 16.776], [9.764, 2.541, 18.388], [0.823, 2.342, 22.513], [9.534, 9.931, 18.439], [6.073, 1.194, 22.095], [7.514, 7.463, 14.662], [9.228, 5.452, 18.003], [2.698, 7.063, 16.654], [2.703, 4.13, 16.891], [0.945, 9.073, 18.752], [3.3, 8.165, 11.86], [7.792, 6.494, 18.681], [9.572, 2.666, 20.703], [4.327, 10.398, 22.47], [5.846, 4.488, 16.812], [4.324, 5.145, 22.458], [4.146, 6.635, 18.646], [8.118, 3.835, 18.86], [1.152, 9.688, 14.982], [1.127, 8.328, 16.579], [9.574, 5.194, 20.501], [6.071, 2.666, 20.702], [7.822, 3.781, 20.984], [2.574, 7.92, 20.706], [4.134, 1.364, 18.173], [4.41, 3.08, 17.046], [2.573, 1.196, 22.096], [6.371, 2.055, 17.06], [0.823, 7.586, 22.517], [10.208, 6.362, 14.065], [10.162, 0.912, 13.691], [8.205, 5.419, 16.16], [9.42, 3.349, 16.687], [6.008, 7.207, 16.905], [7.21, 6.04, 15.069], [3.826, 3.671, 10.834], [1.144, 4.887, 11.403], [1.429, 4.137, 12.24], [4.423, 4.062, 18.904]]}, "structure_after_r2SCAN": {"cell_angstrom": [10.5, 10.5, 28.0], "elements": "O Si Si O Si Si O O O O O O O O Si Si O Si O O Si O Si O O O O O O O O O Si Si Si Si O Si O O O O O O O O O Si Si Si O O Si O Si Si Si O O Si O Si O O O O O O O O Si O O O O Hf O Hf Hf O O Hf O O Hf O O O O O O O O O Hf O O O O Hf Hf O Hf Hf Hf O O Hf O Hf O O Hf Hf Hf O Hf O Hf Hf O Hf O O O O O O O O O O O O Hf O O Hf O O Hf Hf O O C O O O O Be Be C O O", "tags": "0011110101001001111010101000011110000011100111111000010001011110000010012121122121112112222211121212122112222122222112121111111221211112222112121111111111", "positions_angstrom": [[3.792, 8.636, 7.869], [7.759, 6.128, 6.136], [9.203, 1.195, 9.487], [5.664, 9.262, 12.441], [0.036, 8.733, 9.164], [2.233, 9.448, 11.186], [2.529, 9.743, 5.94], [4.096, 5.016, 10.024], [0.84, 8.974, 7.743], [9.589, 7.417, 9.166], [9.82, 1.981, 8.272], [0.315, 0.647, 6.252], [1.139, 8.617, 10.306], [5.934, 2.507, 5.846], [5.158, 8.145, 8.61], [6.169, 0.289, 12.172], [8.662, 2.235, 10.562], [3.167, 1.226, 9.327], [4.964, 1.283, 12.623], [5.305, 6.587, 8.228], [1.117, 0.813, 13.433], [7.894, 6.068, 7.747], [5.81, 5.086, 12.582], [7.062, 10.428, 5.8], [6.41, 3.034, 9.742], [6.581, 5.103, 5.688], [7.075, 1.338, 7.998], [5.059, 8.904, 5.563], [7.426, 7.683, 5.727], [5.183, 8.293, 10.173], [1.324, 10.365, 12.116], [2.917, 10.341, 16.247], [7.698, 3.671, 10.475], [0.003, 4.905, 6.275], [1.467, 10.311, 7.025], [2.9, 5.617, 6.069], [6.392, 8.9, 7.868], [5.436, 4.038, 6.153], [6.671, 5.414, 13.915], [5.18, 6.543, 12.16], [3.047, 2.542, 10.23], [0.161, 3.307, 6.122], [8.515, 2.015, 5.949], [7.006, 4.471, 11.66], [2.425, 1.874, 13.298], [6.359, 0.53, 10.512], [4.515, 3.852, 12.35], [8.595, 1.345, 13.945], [6.048, 1.529, 9.273], [7.073, 1.446, 6.379], [10.377, 5.223, 7.874], [4.625, 1.343, 8.577], [3.629, 8.592, 6.233], [8.689, 4.763, 9.809], [6.535, 8.962, 6.229], [9.963, 1.967, 6.652], [4.356, 5.309, 8.493], [4.393, 2.873, 14.739], [9.2, 5.596, 5.554], [3.992, 2.404, 13.307], [3.152, 10.39, 10.247], [4.824, 8.072, 11.732], [9.586, 10.155, 9.524], [1.372, 5.433, 5.601], [4.016, 4.548, 5.482], [2.956, 5.472, 7.694], [5.168, 4.098, 7.768], [2.117, 0.875, 8.098], [8.625, 11.021, 15.363], [3.246, 7.139, 5.661], [9.157, 5.873, 8.727], [7.595, 0.532, 12.869], [4.49, 8.495, 21.827], [9.758, 6.311, 12.84], [0.992, 11.309, 21.782], [6.36, 1.2, 17.65], [4.494, 10.244, 18.253], [0.992, 4.69, 20.292], [4.492, 9.941, 20.305], [0.915, 4.816, 18.205], [6.244, 6.104, 19.811], [2.618, 6.213, 17.565], [0.818, 7.227, 17.334], [7.84, 10.191, 18.12], [4.491, 4.689, 20.294], [9.676, 9.03, 16.564], [0.799, 1.894, 17.453], [6.244, 11.354, 19.821], [0.991, 6.055, 21.767], [7.989, 11.309, 21.782], [7.994, 6.056, 21.767], [2.742, 6.103, 19.811], [8.518, 2.049, 17.806], [7.939, 2.812, 14.004], [2.674, 1.046, 17.775], [7.989, 3.251, 21.823], [0.979, 5.737, 10.349], [7.989, 8.496, 21.826], [0.484, 7.524, 14.386], [6.24, 7.351, 21.397], [6.055, 6.507, 17.743], [4.489, 3.249, 21.825], [0.992, 9.943, 20.308], [7.691, 9.09, 15.91], [7.714, 4.129, 15.494], [2.742, 3.574, 20.01], [9.742, 8.828, 20.016], [7.991, 9.942, 20.306], [9.74, 11.355, 19.826], [4.458, 9.001, 16.654], [6.24, 8.828, 20.014], [2.741, 11.356, 19.823], [9.741, 7.35, 21.397], [9.74, 2.108, 21.406], [2.741, 7.351, 21.397], [6.032, 10.394, 16.147], [9.996, 3.442, 17.677], [0.991, 3.251, 21.822], [9.666, 10.893, 17.591], [6.241, 2.104, 21.404], [7.817, 8.178, 14.222], [9.391, 6.562, 17.529], [2.881, 7.786, 16.035], [2.921, 4.906, 16.181], [1.075, 9.987, 18.088], [3.221, 8.371, 11.909], [7.813, 7.602, 17.893], [9.74, 3.576, 20.012], [4.495, 11.307, 21.779], [6.043, 5.19, 16.282], [4.492, 6.055, 21.768], [4.34, 7.516, 18.043], [8.339, 4.847, 18.09], [1.009, 10.314, 14.671], [1.262, 8.972, 16.174], [9.742, 6.103, 19.81], [6.239, 3.576, 20.011], [7.99, 4.69, 20.293], [2.742, 8.829, 20.015], [4.29, 2.2, 17.666], [4.571, 3.834, 16.501], [2.741, 2.106, 21.405], [6.514, 2.792, 16.484], [0.991, 8.495, 21.826], [10.323, 6.926, 13.64], [10.126, 1.488, 13.292], [8.484, 6.168, 15.676], [9.658, 3.866, 15.867], [6.016, 7.828, 16.105], [7.486, 6.739, 14.578], [3.818, 3.763, 10.796], [1.399, 5.191, 11.278], [1.826, 4.64, 12.208], [4.482, 4.98, 18.251]]}, "run_times": ["melt and quench of 2 cells with the learned potential PET-MAD, 64 runs (154 atoms): 2,190 to 4,213 s each on 4 vCPUs (AMD EPYC, Intel Xeon).", "r²SCAN relaxation, 121 runs (154 atoms): 111 to 4,008 s each on 16 vCPUs (AMD EPYC, Intel Xeon).", "HSE06 single point, 4 runs (154 atoms): 328 to 388 s each on 16 vCPUs (AMD EPYC)."]}